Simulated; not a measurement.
{"material": "amorphous Sb₂₉Te₇₁", "nominal_atomic_percent": {"Sb": 29.0, "Te": 71.0}, "how_its_cells_were_made": "A learned potential (a NEP) cooled 6 melts of about 100 atoms (starting temperature 1200 K) at 0.7 to 2.1 K/ps, under 0.3 GPa, and another, PET-MAD, annealed them. VASP, in r²SCAN+rVV10 without spin, then relaxed each glass's atoms and volume at 0 K. The melts were cooled under a load, which was chosen to bring six trial glasses near their measured densities. So fast a quench leaves more disorder than a real glass has, and the composition may really crystallise or unmix.", "cell": "Number 5 of 6. One cell's values scatter about the glass's.", "atoms_in_the_cell": {"Sb": 28, "Te": 69}, "structure": {"method": "A learned potential's quench, last relaxed in r²SCAN+rVV10 by our DFT code.", "cubic_cell_side_angstrom": 15.082, "positions_angstrom": {"Sb": [[11.15, 1.74, 0.54], [0.25, 6.9, 4.33], [3.05, 2.79, 14.49], [8.21, 9.23, 4.12], [2.97, 8.4, 9.45], [8.92, 3.18, 3.72], [6.8, 9.89, 8.16], [10.64, 11.0, 0.25], [13.28, 0.01, 11.35], [8.5, 2.33, 9.96], [4.77, 6.94, 4.48], [8.03, 3.64, 13.94], [15.04, 0.96, 2.77], [6.09, 14.37, 8.09], [2.28, 10.56, 5.17], [2.43, 14.75, 10.75], [13.94, 12.28, 3.79], [11.66, 4.99, 6.48], [14.53, 7.52, 11.95], [12.7, 10.86, 11.76], [0.92, 14.04, 14.88], [2.46, 14.7, 5.63], [14.56, 7.04, 8.25], [7.26, 14.74, 1.31], [3.48, 6.15, 12.84], [2.66, 10.37, 12.91], [10.02, 8.56, 10.06], [9.54, 12.64, 9.52]], "Te": [[11.06, 13.14, 12.28], [7.8, 6.29, 11.01], [10.12, 4.38, 12.05], [5.44, 6.74, 7.74], [12.37, 6.44, 9.91], [11.68, 6.38, 4.08], [0.56, 1.61, 13.94], [7.33, 9.06, 1.34], [8.97, 0.9, 13.9], [0.34, 4.87, 1.2], [12.36, 2.86, 13.18], [3.64, 7.63, 1.81], [7.61, 7.04, 13.76], [7.89, 11.46, 14.93], [14.61, 1.37, 7.7], [9.79, 12.2, 2.75], [5.32, 5.88, 0.01], [6.01, 2.14, 1.89], [0.5, 9.69, 10.26], [14.77, 11.01, 6.26], [5.25, 14.81, 4.98], [7.5, 6.58, 3.35], [10.72, 14.71, 7.61], [1.15, 5.79, 10.36], [4.72, 8.52, 11.82], [6.07, 3.67, 11.7], [10.01, 4.27, 1.32], [7.86, 1.35, 7.03], [4.51, 4.05, 8.27], [13.16, 8.5, 5.33], [14.5, 4.65, 6.62], [5.74, 3.08, 6.04], [5.85, 12.87, 3.16], [1.31, 9.24, 2.83], [3.52, 1.02, 1.53], [10.93, 8.86, 12.76], [8.16, 5.85, 7.62], [1.78, 2.42, 4.97], [9.36, 0.41, 3.12], [7.48, 14.87, 10.7], [13.85, 13.85, 8.58], [3.97, 11.07, 0.22], [10.23, 8.39, 1.27], [4.07, 10.96, 8.49], [13.42, 14.22, 0.97], [7.81, 10.46, 10.79], [13.58, 3.41, 2.75], [11.27, 1.67, 9.44], [4.5, 13.64, 14.11], [11.27, 2.52, 5.17], [11.29, 11.84, 5.05], [0.33, 1.94, 10.35], [11.65, 10.65, 8.86], [0.23, 12.99, 12.37], [13.27, 8.18, 0.91], [9.36, 8.2, 6.97], [13.44, 14.86, 4.78], [2.7, 4.48, 3.25], [8.06, 12.11, 6.94], [1.57, 7.84, 14.1], [1.44, 12.93, 8.74], [4.51, 12.52, 11.45], [4.6, 1.39, 12.58], [5.55, 9.66, 5.06], [2.2, 7.65, 6.3], [1.95, 13.02, 3.35], [3.76, 1.04, 8.49], [13.19, 5.76, 14.46], [14.22, 10.37, 14.4]]}}, "density": {"method": "The volume that VASP's r²SCAN+rVV10 gave after the learned potential's quench.", "known_error": "It was about 4% under the measured density in 32 chalcogenide glasses and films.", "g_per_cm3": 5.91}, "thermal_conductivity": {"method": "Calculated by the harmonic theory of Allen and Feldman, in r²SCAN+rVV10 without spin, by our plane-wave PAW DFT code. That relaxed the cell's atoms again at its volume, to 0.003 eV/Å, and found its force constants by perturbation theory, at 300 eV and Γ. They were interpolated to 4×4×4 wavevectors, with the long-ranged forces of the Born charges. A mode's diffusivity sums its couplings to the others by the heat flux, and we gave that sum's delta function a Gaussian's standard deviation of 0.27 meV, which is four spacings of the lower half of the modes. The modes have Bose–Einstein statistics, and the structure is frozen at every temperature. Anharmonicity, the long free paths of sound waves, any electrons' heat and a film's interfaces are left out.", "known_error": "It usually reads low, and it failed its check on changes. For about 35 chalcogenide glasses and films at room temperature, it gave a median of about 0.75 of the measured value, and 0.6 to 1.15 for eight in ten. Most bulk selenides read about 0.7, as did Ge₂Sb₂Te₅, the best-measured film, while one laboratory's films and two Te-rich glasses mostly read high. It followed the changes among bulk Ge–Ga–Se glasses, but among like tellurides it did worse than assuming none. Other temperatures are unchecked, and many such glasses soften or crystallise below 600 K.", "at_300_k_w_per_m_k": 0.16, "along_x_y_and_z_at_300_k_w_per_m_k": [0.172, 0.157, 0.152], "by_temperature_w_per_m_k": {"100 K": 0.15, "150 K": 0.156, "200 K": 0.158, "250 K": 0.16, "300 K": 0.16, "400 K": 0.161, "500 K": 0.161, "600 K": 0.161}}, "dielectric_response": {"method": "Perturbation theory in r²SCAN+rVV10 by our DFT code, on one shifted k-point, with the ions' part from the harmonic modes at Γ. One soft mode can dominate that part in a cell.", "known_error": "These weren't checked against measurements, and defect levels in a quenched cell's gap can inflate them. In 99 chalcogenide cells the electronic constant was a median 6% above that of a method in VASP, and the static one 9%. In this cell, the program warned that the k-points may be too few for this response.", "electronic_dielectric_constant": 23.3, "static_dielectric_constant": 67.6, "mean_born_charges_e": {"Sb": 3.92, "Te": -1.59}}, "notes_on_the_results": {"remarks": ["4 of the 6 melts showed Bragg peaks at first, and ended amorphous only when cooled again, faster."]}, "run_times": ["r²SCAN+rVV10 relaxation, perturbation theory with a field and Allen–Feldman sums in our DFT code (97 atoms): 2,817 s on 16 vCPUs (AMD EPYC)."]}